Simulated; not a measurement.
{"property": "core-level binding energies and their shifts (XPS)", "surface": "bare W(110)", "species": "Sn(NMe2)4 (tetrakis(dimethylamido)tin), adsorbed whole. 2 of its N are each bonded to 1 W of the surface; its Sn is bonded to 3 W of the surface; 2 of its H are each bonded to 1 W of the surface.", "structure_from": "r²SCAN+rVV10 in our DFT code relaxed it, after a search with a learned potential. It's the lowest structure found in which the adsorbate stays whole, but the search also met a lower product of a reaction. In that functional it lies at -3.73 eV from the clean slab and the free adsorbate.", "series": ["Core levels after adsorption of the compounds M(NMe2)4 on bare W(110), changing the central atom M", "Core levels after adsorption of Sn(NMe2)4 on the close-packed faces of bare metals, changing the metal", "Core levels after adsorption of Sn(NMe2)4 on the metals, nitrides and oxides that meet in selective deposition, changing the surface"], "slab": "The slab was cut from the bulk crystal, with 4 atomic layers. The lowest 2 are held at the bulk's places. Here its cell has 64 W, Sn, 8 C, 4 N and 24 H in all, on 1.13 nm², which makes 0.88 of the added species per nm².", "definition": "A binding energy is the energy that takes one electron out of that atom's core shell, with the other electrons relaxed and the nuclei held, as in the main line of an X-ray photoelectron spectrum (XPS). It counts from the Fermi level. For a shift from a gas, the clean face's work function is added. A shift is this line less the other, so that a positive one is a higher binding energy. Its initial-state part is the change in the depth of the shell's Kohn–Sham level without a hole, and its final-state part is the rest, which is negative where the hole is better screened. Satellites, multiplets and vibrations are left out.", "method": "Plane-wave PAW DFT in VASP 6.6.1, in r²SCAN, RPBE and PBEsol, all on that one structure, with a cutoff of 450 eV, real-space projectors, Gaussian smearing of 0.15 eV, a Γ-centred 3×3 mesh, and the Coulomb kernel cut off across the vacuum. The PAW files are W_sv_GW, Sn_d, C, N_GW and H. Each energy is the difference of two self-consistent total energies, with and without the hole (ΔSCF). The hole is spherical and has no spin, and the rest of the core is frozen. The runs have no spin. The electron goes to the Fermi level. Our own classical correction, for a charge and its mirror image with the calculated dipole, takes out the repulsion of the hole's periodic images. Charges are Bader's, from critic2, and count the hole's own. They're only a rough guide to a shift, since a hole makes its atom's basin swell, and the border between two atoms of one element moves easily. So a species' gain of Bader electrons overstates what the hole draws from the slab, most of all where its atom is bonded to the surface. A bond here is a distance within about 0.4 Å of the sum of two covalent radii.", "scale": "The calculation gives only differences, so each functional is made to match one measured line of each element, which no shift depends on: Sn 3d5/2 at 484.9 eV from the Fermi level in white tin (as given by the X-Ray Data Booklet); N 1s at 405.52 eV in NH3 gas (as given by Jana and Herbert, 2023); C 1s at 290.84 eV in CH4 gas (as given by Wang and Chong, 2025); W 4f7/2 at 31.4 eV from the Fermi level in tungsten (as given by the X-Ray Data Booklet).", "known_errors": "Our lab check was on faces of metals, clean and with atoms or small molecules. r²SCAN missed 19 measured shifts of the substrate's own top atoms by 0.07 eV on average, or 20% of their mean size (RPBE by 0.06 eV and PBEsol by 0.06 eV), and by 0.1 at most, and had the right sign in 15 of the 15 of 0.2 eV or more. It missed 34 binding energies by 0.20 eV on average, or 0.05% (RPBE by 0.26 eV and PBEsol by 0.27 eV), and by 0.7 at most. In a change of those from one species or surface to another it missed by 0.29 eV, or 23% of the changes' mean size. That met our own marks. It had no case like this one, with such a species on this sort of substrate, so these values' errors may be larger. The scale of Sn is set in a metallic crystal, and carries over to other materials less well. On such scales r²SCAN's binding energies of gases were off from measurements by -0.1 to +0.1 eV for Sn, -1.2 to -0.3 eV for Ti, -1.1 to -0.3 eV for Cr, +0.3 to +0.4 eV for Fe and +0.2 to +0.9 eV for Co (at most 0.3%), and no other element was tested. A distance between such a line and another element's has that error too, and shifts between like compounds should be surer. On the molecules by which we chose the PAW files, r²SCAN's shifts differed on average from those of all-electron PySCF, whose whole core relaxes, by 0.03 eV for Sn (1%; 5 molecules; 0.17 eV in the final-state part alone), 0.04 eV for N (1%; 8 molecules; 0.02 eV in the final-state part alone), 0.05 eV for C (1%; 10 molecules; 0.03 eV in the final-state part alone) and 0.07 eV for W (1%; 4 molecules; 0.03 eV in the final-state part alone). In tests on Al, Cu or Ru, a line moved by 0.02 eV on average and 0.07 at most with the holes twice as far apart, at the same coverage (6 holes, in PBEsol); by 0.01 eV on average and 0.02 at most with a finer k-mesh (6 holes, in PBEsol); by 0.04 eV on average and 0.14 at most with a cutoff of 600 eV and exact projectors (6 holes, in r²SCAN). At the top of a tall species the holes' distance moved one by 0.11 eV. No thicker slab of a metal was tested. No shift of a surface species from a free molecule was checked against measurements, and such a one also has the error of the face's vacuum level. The lines are for this coverage, and include the field of the species in the other cells. In three PBEsol tests outside metals, a quarter of the coverage moved a line by 0.14 to 0.37 eV, or 14 to 27% of the species' change to the vacuum level. A line also depends on its structure: bonds 0.02 Å shorter moved one molecule's Hf 4f by 0.22 eV.", "substrate": {"about": "Its own lines are of a hole in a supercell of 64 atoms of the bulk crystal, at the slab's calculated lattice. The scales' crystals have lattices of their own, so even a pure metal's line can differ a little from the one that sets its scale.", "binding_energy_eV": {"W 4f7/2": {"r²SCAN": 31.39, "RPBE": 31.39, "PBEsol": 31.39}}, "clean_face's_work_function_eV": {"r²SCAN": 4.92, "RPBE": 4.68, "PBEsol": 4.92}, "work_function_with_the_species_in_r²SCAN_eV": 3.91}, "lines": [{"line": "Sn 3d5/2", "atom": "Sn1", "which_is": "Sn in Sn(NMe2)4, bonded to 4 N, and to 3 W of the surface", "atoms_like_it_with_itself": 1, "bond_lengths_ang": {"N": [2.07, 2.07, 2.27, 2.28], "surface W": [2.94, 2.94, 3.4]}, "height_over_the_clean_face's_outermost_heavy_atom_ang": 2.6, "binding_energy_eV": {"r²SCAN": 485.49, "RPBE": 485.44, "PBEsol": 485.39}, "shifts": [{"from": "free Sn(NMe2)4's Sn bonded to 4 N", "eV": {"r²SCAN": -1.07, "RPBE": -1.2, "PBEsol": -1.03}, "initial-state_part_in_r²SCAN_eV": 1.16, "final-state_part_in_r²SCAN_eV": -2.23}], "in_r²SCAN": {"bader_charge_without_and_with_the_hole_e": [1.51, 1.52], "species'_gain_of_bader_electrons_with_the_hole": 0.9, "correction_for_the_hole's_images_already_included_eV": -0.01}}, {"line": "N 1s", "atom": "N2", "which_is": "N in Sn(NMe2)4, bonded to 2 C and Sn, and to W of the surface", "atoms_like_it_with_itself": 2, "bond_lengths_ang": {"C": [1.45, 1.46], "Sn": [2.28], "surface W": [2.23]}, "height_over_the_clean_face's_outermost_heavy_atom_ang": 2.3, "binding_energy_eV": {"r²SCAN": 398.07, "RPBE": 398.12, "PBEsol": 398.27}, "shifts": [{"from": "free Sn(NMe2)4's N bonded to 2 C and Sn", "eV": {"r²SCAN": -0.39, "RPBE": -0.51, "PBEsol": -0.36}, "initial-state_part_in_r²SCAN_eV": 1.97, "final-state_part_in_r²SCAN_eV": -2.36}], "in_r²SCAN": {"bader_charge_without_and_with_the_hole_e": [-1.28, -1.23], "species'_gain_of_bader_electrons_with_the_hole": 0.64, "correction_for_the_hole's_images_already_included_eV": -0.01}}, {"line": "C 1s", "atom": "C3", "which_is": "C in Sn(NMe2)4, bonded to 3 H and N", "atoms_like_it_with_itself": 4, "bond_lengths_ang": {"H": [1.09, 1.1, 1.11], "N": [1.44]}, "height_over_the_clean_face's_outermost_heavy_atom_ang": 3.7, "binding_energy_eV": {"r²SCAN": 285.04, "RPBE": 285.06, "PBEsol": 285.03}, "shifts": [{"from": "free Sn(NMe2)4's C bonded to 3 H and N", "eV": {"r²SCAN": -1.01, "RPBE": -1.15, "PBEsol": -1.0}, "initial-state_part_in_r²SCAN_eV": 0.89, "final-state_part_in_r²SCAN_eV": -1.9}], "in_r²SCAN": {"bader_charge_without_and_with_the_hole_e": [0.36, -0.76], "species'_gain_of_bader_electrons_with_the_hole": 0.53, "correction_for_the_hole's_images_already_included_eV": -0.07}}, {"line": "C 1s", "atom": "C4", "which_is": "C in Sn(NMe2)4, bonded to 3 H and N", "atoms_like_it_with_itself": 4, "bond_lengths_ang": {"H": [1.1, 1.1, 1.1], "N": [1.46]}, "height_over_the_clean_face's_outermost_heavy_atom_ang": 2.9, "binding_energy_eV": {"r²SCAN": 285.21, "RPBE": 285.18, "PBEsol": 285.15}, "shifts": [{"from": "free Sn(NMe2)4's C bonded to 3 H and N", "eV": {"r²SCAN": -0.84, "RPBE": -1.03, "PBEsol": -0.88}, "initial-state_part_in_r²SCAN_eV": 1.56, "final-state_part_in_r²SCAN_eV": -2.4}], "in_r²SCAN": {"bader_charge_without_and_with_the_hole_e": [0.32, -0.8], "species'_gain_of_bader_electrons_with_the_hole": 0.54, "range_of_the_like_atoms'_initial-state_shifts_from_this_one_eV": [-0.01, 0.22], "correction_for_the_hole's_images_already_included_eV": -0.02}}, {"line": "N 1s", "atom": "N5", "which_is": "N in Sn(NMe2)4, bonded to 2 C and Sn", "atoms_like_it_with_itself": 2, "bond_lengths_ang": {"C": [1.44, 1.45], "Sn": [2.07]}, "height_over_the_clean_face's_outermost_heavy_atom_ang": 4.0, "binding_energy_eV": {"r²SCAN": 397.55, "RPBE": 397.58, "PBEsol": 397.73}, "shifts": [{"from": "free Sn(NMe2)4's N bonded to 2 C and Sn", "eV": {"r²SCAN": -0.91, "RPBE": -1.06, "PBEsol": -0.9}, "initial-state_part_in_r²SCAN_eV": 0.83, "final-state_part_in_r²SCAN_eV": -1.74}], "in_r²SCAN": {"bader_charge_without_and_with_the_hole_e": [-1.29, -1.2], "species'_gain_of_bader_electrons_with_the_hole": 0.64, "correction_for_the_hole's_images_already_included_eV": -0.08}}, {"line": "W 4f7/2", "atom": "W6", "which_is": "surface W bonded to 10 W, and to N and Sn of the species", "atoms_like_it_with_itself": 2, "bond_lengths_ang": {"W": "2.73 to 3.33", "species N": [2.23], "species Sn": [2.94]}, "height_over_the_clean_face's_outermost_heavy_atom_ang": 0.2, "binding_energy_eV": {"r²SCAN": 31.35, "RPBE": 31.34, "PBEsol": 31.35}, "shifts": [{"from": "the substrate's own line", "eV": {"r²SCAN": -0.04, "RPBE": -0.05, "PBEsol": -0.04}, "initial-state_part_in_r²SCAN_eV": 0.12, "final-state_part_in_r²SCAN_eV": -0.16}], "in_r²SCAN": {"bader_charge_without_and_with_the_hole_e": [0.26, -0.33], "correction_for_the_hole's_images_already_included_eV": 0.0}}, {"line": "W 4f7/2", "atom": "W7", "which_is": "surface W bonded to H and 10 W", "atoms_like_it_with_itself": 2, "bond_lengths_ang": {"H": [2.15], "W": "2.68 to 3.22"}, "height_over_the_clean_face's_outermost_heavy_atom_ang": 0.0, "binding_energy_eV": {"r²SCAN": 31.15, "RPBE": 31.17, "PBEsol": 31.18}, "shifts": [{"from": "the substrate's own line", "eV": {"r²SCAN": -0.24, "RPBE": -0.22, "PBEsol": -0.21}, "initial-state_part_in_r²SCAN_eV": -0.07, "final-state_part_in_r²SCAN_eV": -0.17}], "in_r²SCAN": {"bader_charge_without_and_with_the_hole_e": [0.04, -0.53], "correction_for_the_hole's_images_already_included_eV": 0.0}}, {"line": "W 4f7/2", "atom": "W8", "which_is": "surface W bonded to 10 W, and to Sn of the species", "atoms_like_it_with_itself": 1, "bond_lengths_ang": {"W": "2.65 to 3.22", "species Sn": [3.4]}, "height_over_the_clean_face's_outermost_heavy_atom_ang": 0.0, "binding_energy_eV": {"r²SCAN": 31.11, "RPBE": 31.13, "PBEsol": 31.15}, "shifts": [{"from": "the substrate's own line", "eV": {"r²SCAN": -0.28, "RPBE": -0.26, "PBEsol": -0.24}, "initial-state_part_in_r²SCAN_eV": -0.11, "final-state_part_in_r²SCAN_eV": -0.17}], "in_r²SCAN": {"bader_charge_without_and_with_the_hole_e": [-0.04, -0.63], "correction_for_the_hole's_images_already_included_eV": 0.0}}], "agreement_of_the_functionals": {"shifts_whose_sign_they_agree_on": 7, "shifts_whose_sign_they_disagree_on": 0, "other_shifts_within_0.1_eV_of_zero_in_one_or_more": 1, "their_mean_span": "0.11 eV, or 19% of the shifts' mean size"}, "clean_face's_top_atoms'_binding_energies_in_r²SCAN_eV": ["W bonded to 10 W, 0.0 Å deep: 31.16", "W bonded to 14 W, 2.2 Å deep: 31.40"], "structure": {"about": "In Å, with z along the outward normal. The atoms with lines are numbered, and the rest of the species and the slab's nearest atoms follow.", "cell_ang": [[10.951, 0.0, 0.0], [-3.65, 10.325, 0.0], [0.0, 0.0, 23.0]], "atoms": ["Sn1 0.00 0.00 0.00", "N2 -1.48 -1.70 -0.28", "C3 -2.01 2.12 1.11", "C4 -1.17 -3.00 0.30", "N5 -1.15 1.01 1.40", "W6 -0.97 -1.36 -2.42", "W7 -3.71 -1.29 -2.57", "W8 1.79 -1.30 -2.58", "C 2.82 1.35 0.09", "N 1.47 1.71 -0.28", "C 1.15 3.01 0.30", "H 3.59 1.92 -0.52", "H 2.99 0.27 0.02", "H 3.06 1.67 1.11", "H 0.17 3.37 -0.03", "H 1.90 3.77 0.01", "H 1.13 2.95 1.40", "C -1.59 0.29 2.57", "H -1.05 -0.64 2.69", "H -2.67 0.07 2.55", "H -1.42 0.90 3.48", "H -1.93 2.90 1.89", "H -1.76 2.59 0.15", "H -3.08 1.84 1.05", "C 2.01 -2.13 1.11", "N 1.15 -1.01 1.39", "C 1.60 -0.29 2.57", "H 1.94 -2.90 1.89", "H 1.76 -2.60 0.15", "H 3.08 -1.84 1.04", "H 1.43 -0.90 3.48", "H 1.06 0.65 2.69", "H 2.68 -0.07 2.54", "C -2.83 -1.33 0.10", "H -0.19 -3.36 -0.04", "H -1.91 -3.76 0.01", "H -1.14 -2.95 1.40", "H -3.00 -0.26 0.02", "H -3.07 -1.66 1.12", "H -3.60 -1.90 -0.51", "W 3.70 1.31 -2.57", "W 0.95 1.37 -2.42", "W -0.01 -3.91 -2.59", "W 3.64 -6.40 -2.59", "W 0.89 -2.56 -4.73", "W -4.58 -2.57 -4.75", "W 2.71 0.02 -4.73", "W -2.73 -0.01 -4.73", "W -6.42 -1.30 -2.60", "W 2.72 -3.86 -2.59", "W -4.55 1.31 -2.60", "W -1.84 -2.57 -4.75", "W -2.76 -3.90 -2.65", "W -4.55 -6.41 -2.65", "W -1.81 1.31 -2.58", "W -0.01 0.01 -4.76", "W -5.48 0.01 -4.75", "W 3.63 -2.56 -4.76", "W -5.51 -3.86 -2.60", "W 0.91 -6.45 -2.59", "W -5.46 3.87 -2.60"]}, "run_times": ["the ground state of a slab in VASP, in PBEsol and then RPBE and then r²SCAN (101 atoms): 5,764 s on 16 vCPUs (Intel Xeon).", "a core hole of a slab in VASP, in PBEsol and then RPBE and then r²SCAN, 8 runs (101 atoms): 4,902 to 8,299 s each on 16 vCPUs (AMD EPYC, Intel Xeon)."]}